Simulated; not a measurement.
{"formula": "Sr2MnSi2O7", "space_group": "P-42_1m", "property": "relaxed structure and formation energy", "method": {"name": "r²SCAN+U (U = 1.7 eV on Mn)", "program": "dft", "known_error": "On oxides and halides with a U in our tests, it missed measured formation enthalpies by 0.03 eV per atom and volumes by 1% on average. Its competing phases and elements may have used any of our builds. Put on one zero, their energies agreed within 0.13 meV per atom in nine of ten, but about one magnetic run in fifty ended in another state."}, "notes": ["A learned potential took the relaxation's first steps, and DFT finished it. No distortion of lower symmetry was looked for, except any that an order of spins or orbitals brings, so the crystal may be unstable against one.", "The hull is built from a list of measured and predicted phases of these elements, in the same method. Most of those were relaxed by a learned potential and then loosely by DFT, which in a few left the potential's cell as it was.", "The energies of the metals with a U, and of O₂, F₂ and Cl₂, each have a shift that is fitted to measured formation enthalpies.", "A label such as O1 counts that element's sites, in the structure's order.", "The formation energy is relative to fcc Sr (ferromagnetic in r²SCAN, unlike the real metal; the moments lower that metal by about 8 meV per Sr atom), Mn's fitted energy, diamond Si and O₂'s fitted energy.", "Our list of phases has no other structure of this formula, so none was compared.", "In our tests on oxides of divalent Mn or Ni, the gap in r²SCAN with a U was mostly too narrow, by up to 1.8 eV.", "r²SCAN+U can choose the wrong magnetic order, or give one to a crystal that really has none."], "values": {"formation_energy_eV_per_atom": -3.144, "energy_above_hull_meV_per_atom": 0, "band_gap_eV": 3.4, "gap_is_direct": false, "least_direct_gap_eV": 3.45, "density_g_per_cm3": 3.87, "volume_Å3_per_atom": 14.25, "magnetic_order": "antiferromagnetic", "kind_of_order_is_decided_in_this_method": true, "net_moment_μB_per_formula_unit": 0.0, "dimensions_of_bonding": 3, "is_polar": false, "nearest_neighbours_Å": {"Si–O": 1.6, "Mn–O": 2.03, "Sr–O": 2.56}, "neighbours": {"Sr": "8 O at 2.56 to 2.80 Å", "Mn": "4 O at 2.03 Å [MnO₄ tetrahedron, angles 106 to 116°]", "Si": "4 O (1 at 1.60, 2 at 1.63 and 1 at 1.66 Å) [SiO₄ tetrahedron, angles 102 to 117°]", "O1": "2 Si at 1.66 Å (142° apart) and 2 Sr at 2.60 Å", "O2": "1 Si at 1.60 Å and 3 Sr (1 at 2.59 and 2 at 2.80 Å)", "O3": "1 Si at 1.63 Å, 1 Mn at 2.03 Å (Si–O–Mn 120°) and 2 Sr at 2.56 and 2.75 Å"}, "shortest_distances_of_other_pairs_Å": {"Si–Si": 3.15, "Mn–Si": 3.18, "Sr–Si": 3.18, "Sr–Sr": 3.83, "Sr–Mn": 3.96}, "lowest_mixture_of_other_formulas": [{"formula": "SrSiO3", "space_group": "C2/c", "share_of_atoms": 0.833, "formation_energy_eV_per_atom": -3.359, "structure_is_from": "the Materials Project"}, {"formula": "MnO", "space_group": "Fm-3m", "share_of_atoms": 0.167, "formation_energy_eV_per_atom": -1.97, "structure_is_from": "the Materials Project"}], "energy_above_that_mixture_meV_per_atom": -16}, "measured": ["Measured at 293 K: a = 8.132 Å and c = 5.159 Å (Endo et al., Inorganic Chemistry, 2010; COD 4317124). The relaxed volume is 0.2% larger. In the measured cell, the relaxed fractional coordinates put every atom within 0.13 Å of its measured place.", "The measured magnetic order is antiferromagnetic, with k = (0, 0, 1/2), at 1.7 K, by neutron diffraction, on a powder (Nambu et al., arXiv:2410.04042, 2024).", "The measured Néel temperature is 3.4 K (quoted by Nambu et al., arXiv:2410.04042, 2024).", "The measured direction of the moments is in the basal plane, at 1.7 K, by neutron diffraction, on a powder (Nambu et al., arXiv:2410.04042, 2024).", "A real order can be non-collinear, or repeat over a longer distance than any of the few arrangements that are calculated.", "Measured: volume 14.21 Å³/atom (293 K, diffraction)."], "structure": {"cell": {"a": 8.143, "c": 5.157}, "sites": [["Sr", "4e", 0.1665, 0.6665, 0.4938], ["Mn", "2a", 0, 0, 0], ["Si", "4e", 0.3633, 0.8633, 0.0616], ["O", "2c", 0, 0.5, 0.8336], ["O", "4e", 0.3601, 0.8601, 0.7511], ["O", "8f", 0.0784, 0.196, 0.7915]], "relaxed_in": "r²SCAN+U (U = 1.7 eV on Mn)", "before_relaxation": {"source": "a measured one from the Crystallography Open Database", "space_group": "P-42_1m", "cell": {"a": 8.132, "c": 5.159}, "sites": [["Sr", "4e", 0.1667, 0.6667, 0.4931], ["Mn", "2a", 0, 0, 0], ["Si", "4e", 0.3638, 0.8638, 0.0601], ["O", "2c", 0, 0.5, 0.858], ["O", "4e", 0.358, 0.858, 0.7547], ["O", "8f", 0.0767, 0.2007, 0.794]]}}, "notes_on_the_results": {"notes": ["Through its 8 O, Sr shares a face with 1 Sr, edges with 4 Sr and 3 Si, and corners with 4 Mn and 3 Si. Through its 4 O, Mn shares corners with 8 Sr and 4 Si. Through its 4 O, Si shares edges with 3 Sr, and corners with 3 Sr, 2 Mn and 1 Si (Si–O–Si 142°).", "The relaxed crystal is itself among the listed phases, one from the Materials Project, and the Materials Project or the COD lists a sample in its space group.", "Occupations of the d shells' natural orbitals, out of 1 for each spin, with U = 1.7 eV on Mn: Mn, majority 1.00 × 2, 0.99 × 3 and minority 0.08, 0.07 × 2, 0.04, 0.03.", "The band gap is indirect, from Z to Γ. The least direct gap lies at Γ."]}, "run_times": {"relaxation_and_ground_state": ["r²SCAN+U single point, 4 runs (24 atoms, spin-polarised): from 16 s (24 k-points, light settings) to 36 s (24 k-points) on 4 vCPUs, summing to 91 s.", "r²SCAN+U single point, 6 runs (spin-polarised): from 11 s (48 atoms, 16 k-points, light settings) to 26 s (24 atoms, 175 k-points) on 16 vCPUs, summing to 1.8 min.", "r²SCAN+U relaxation (24 atoms, 24 k-points, spin-polarised, 5 steps): 27 s on 4 vCPUs (Intel Xeon 6975P-C).", "r²SCAN+U single point with band energies, 2 runs (24 atoms, 175 k-points, spin-polarised): 89 s (bands at 6 k-points) and 2.7 min (bands at 43 k-points) on 4 vCPUs (Intel Xeon).", "Together these used 53 vCPU-minutes."]}}